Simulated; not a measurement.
{"formula": "Sr2CoAsN", "space_group": "P4/mmm", "property": "Bader charges", "method": {"name": "r²SCAN, with Bader's analysis of the density", "program": "our DFT code", "known_error": "In our tests on over 100 crystals, our DFT code's and VASP's mean charges of an element differed by 0.01 e in the median, and by about 0.3 e at most, in perchlorates, where our DFT code's match a calculation with all the electrons."}, "notes": ["A Bader charge is not an oxidation state: in a salt it's usually smaller, and in an alloy it also counts how the atoms share the space.", "Our own script averages the atoms' charges, and gives any maximum of the density on a bond between two like atoms of a non-metal or metalloid to those atoms.", "Electrons between the atoms, as in an electride, count as an atom's unless the density has a maximum there.", "The remaining notes are on the crystal's structure and ground state.", "r²SCAN can give a metal moments that are too large, or that the real one lacks, and can choose the wrong order.", "r²SCAN puts the magnetic metals Cr, Fe and Co too low in energy beside many of their compounds, so this crystal's energy above the hull may be too high."], "structure": {"cell": {"a": 5.475, "c": 3.56}, "sites": [["Sr", "2e", 0, 0.5, 0.5], ["Co", "1a", 0, 0, 0], ["As", "1c", 0.5, 0.5, 0], ["N", "1b", 0, 0, 0.5]], "relaxed_in": "r²SCAN", "starting_structure": "a calculated one from the Alexandria database"}, "values": {"mean_charges_e": {"Sr": 1.41, "Co": 0.3, "As": -1.54, "N": -1.58}, "mean_basin_volumes_Å3": {"Sr": 18.6, "Co": 18.2, "As": 36.2, "N": 15.2}}, "ground_state": {"method": "r²SCAN", "program": "our DFT code", "energy_above_hull_meV_per_atom": 61, "magnetic_order": "antiferromagnetic"}, "run_times": {"this_property": ["Our DFT code, r²SCAN single point with Bader charges (10 atoms, 512 k-points, spin-polarised): 11 s on 16 vCPUs (AMD EPYC)."]}}